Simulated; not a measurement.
{"property": "capture of carriers at a defect's level", "host": "Hf₀.₅Zr₀.₅O₂ in hafnia's polar orthorhombic form, with Hf and Zr in alternate (001) planes", "formula": "HfZrO4", "space_group": "Pc", "defect": "Al on a site of Hf next to Ti on a site of Hf", "symbol": "Al_Hf–Ti_Hf", "level": "(-2/-3)", "series": ["Capture at the levels of Al_Hf–Ti_Hf in Hf₀.₅Zr₀.₅O₂ in hafnia's polar orthorhombic form, with Hf and Zr in alternate (001) planes", "Capture at the (-2/-3) level of Al_Hf in Hf₀.₅Zr₀.₅O₂ in hafnia's polar orthorhombic form, with Hf and Zr in alternate (001) planes, alone and with a neighbouring defect", "Capture at the (-2/-3) level of Ti_Hf in Hf₀.₅Zr₀.₅O₂ in hafnia's polar orthorhombic form, with Hf and Zr in alternate (001) planes, alone and with a neighbouring defect"], "method": "Every value is calculated by DFT, and not measured, in our plane-wave PAW DFT code. Each is under its method's name: the screened hybrid HSE06; DD-r²SCAN, which is r²SCAN with a share of 1/ε∞ = 0.205 of unscreened exact exchange; the middle-range hybrid HISS; or plain r²SCAN, whose gap is too narrow. The cell has 144 sites, on r²SCAN's lattice, with one mean-value k-point and smooth cutoffs centred on 510 eV (HSE06 and HISS) and 540 eV (DD-r²SCAN and r²SCAN). Each charge's start came from a search of many sites, shapes and spins in r²SCAN and HSE06, on an earlier build. HSE06 relaxed those starts. To find two states that a downhill path joins, one charge's structure is then given the other charge and relaxed. Each method relaxed both states at those spins, and followed each along the line through the minima, with closed shells kept unpolarised. Lower electronic states were searched for at both minima's structures, and not at the other points. The points take a looser SCF tolerance than the default, which moved a test's energy by under 0.2 meV. Where the carrier leaves its orbital on the defect, the difference of the two curves is extended as a straight line. Levels have Kumagai and Oba's correction (Phys. Rev. B 89, 195205), and count from that method's own band edges. The ions beyond the cell are added, as a second vibration that a point charge displaces, to the relaxation energies, Huang–Rhys factors, light, barriers and cross-sections. Cross-sections follow Alkauskas, Yan and Van de Walle (Phys. Rev. B 90, 075202), on each method's anharmonic curves. All take HSE06's electron–phonon coupling with the bands within 26 meV of the edge, uncorrected for the cell's charge, and a point charge's Sommerfeld factor at HSE06's harmonic mean mass. That analysis is by our own code. There is no spin–orbit coupling, dispersion term, vibrational entropy or narrowing of the gap by vibrations.", "lab_check": {"result": "This kind missed most of the marks that were set before it was compared with measurements. Only its levels passed. The figures are HSE06's, mostly for Si, Ge and GaN, and no gate oxide or silicon nitride was checked.", "levels": "Passed in HSE06 and DD-r²SCAN, and missed in the other two. 55 of 57 were found, and missed by 0.13 eV on average (10% of the gap), and by up to 0.67. DD-r²SCAN's missed by 0.13, HISS's by 0.18 and r²SCAN's by 0.28. Differences within a host missed by 0.14 eV, which is 90% of their mean size, though those over 0.2 eV had the right sign in 93% of pairs. The only three in oxides (Ga₂O₃ and ZnO) were all about 0.4 eV too shallow (34 to 71% of their depth). HSE06's gaps of GaN and AlN are 8% too narrow, and the other hybrids' 5 to 16% too wide. Oxides' gaps may be further off.", "relaxation_energies": "Missed. 20 were too large by 0.17 eV on average (53% of the measured mean), as an offset and not a factor, and the other hybrids' were larger still. In GaN about 0.07 eV of that comes from how the measured ones are defined. Changes within a host were good to 28%, and those over 0.1 eV had the right sign in 96% of pairs. Ten phonon energies were 37% too low, largely as they leave out the ions beyond the cell.", "light": "Missed. All 16 energies were too low, by 0.45 eV on average (17%; DD-r²SCAN's missed by 12% and HISS's by 11%) and by up to 1.3 in ZnO, though changes over 0.2 eV within a host all had the right sign. Ten widths in GaN were within 11% on average, but their order was unreliable.", "cross_sections": "Missed badly. 30 of 44 got a value. The 16 that release under three times their relaxation energy were off by a median factor of 10, and by up to 10⁵. The other 14 were off by a median factor of about 6,000, and by up to 10¹⁰ or more, nearly all too low, as were all 7 at attractive centres.", "barriers": "Missed. The cross-sections' own had a value for only 11, which missed by 0.02 eV on average, or as much as their size. Of the 16 classical barriers on the curves, 8 were under 0.1 eV, and the rest were 0.12 to 2.3 eV. So a high barrier or a small cross-section here doesn't show that the real capture is slow."}, "known_error": "A random sample, of 69 levels of 25 defects, was repeated in HSE06 in a cell about twice as large, at one k-point. In gaps over 2 eV the levels moved by 0.3% of the gap on average, the relaxation energies by 1.5% of their mean and the barriers by 5% of theirs. In narrower gaps those were 1.3%, 7% and 27%, the last mostly in a few cases. Cross-sections typically moved under twofold, but at worst by over 10⁵ (in Ge). By the later, fuller set of those repeats, about one in nine distances between the minima, and one in seven Huang–Rhys factors, moved by 10% or more. Searching 26 crossings in all coordinates changed their barriers by about 20% of their mean, and lowered 5 by over 0.1 eV. In a small cell, VASP's HSE06 repeated 172 sums of the two relaxation energies to 0.3% of their mean in the wider gaps, and to 0.5% in the narrower. In one more it ended in another electronic state, and was 55% higher. A barrier that rests on an extended curve is rough. Searching 61 defects again, with three times the random moves, found a lower state at 7 of their 183 stable charges (4%).", "definitions": "Q is the mass-weighted distance along the straight line from the higher charge's minimum (x = 0) to the lower's (x = 1). A charge's relaxation energy is its energy at the other's structure above its own minimum. Its phonon energy is from the cell's curvature along Q about that minimum, and its Huang–Rhys factor counts the phonons in its relaxation. A barrier on the curves is the least classical energy at which the two states meet, with the carrier at its band's edge. Tunnelling or a crossing off the line can make a real activation energy far lower, and a repulsive centre's field adds to it. Marcus's is (released − λ)²/4λ, for the mean relaxation energy λ, where the two are within twofold. A capture is inverted if it releases more than the final charge's relaxation energy. Light's energies are vertical ones, between the level and that band's edge. They're given where they lie in the gap and both charges keep the carrier on the defect, and don't show that it glows. A width is at half height, for a Gaussian. It takes one vibration along the line for all those in the cell, and so is narrower than they would give wherever soft and stiff ones both take part. A cross-section is for direct capture by many phonons alone, into one final structure, and is the coefficient over √(3kT/m), with the density-of-states mass. It leaves out capture through excited or hydrogen-like states, other vibrations, Auger capture and light, so a real one can be far larger. The carrier is taken to be in its band, though many oxides trap holes by themselves. A host's atom between the sites, with an empty site beside it, has sometimes just swung aside by about 1 Å, with its bonds whole. A small v is a vacancy.", "notes_with_values_in_HSE06_unless_they_name_another_method": ["In this host HSE06 traps a hole with no defect, about 0.35 eV from its band's edge. So a defect binds one only by as much as its level is deeper than that.", "Some of these results are doubtful; see the notes after them."], "band_gap_eV": {"HSE06": 5.62, "DD-r²SCAN": 6.33, "HISS": 6.49, "r²SCAN": 4.47}, "level_above_valence_band_eV": {"HSE06": 5.22, "DD-r²SCAN": 5.5, "HISS": 5.78, "r²SCAN": 4.34}, "distance_between_the_minima_u½Å": {"HSE06": 2.0, "DD-r²SCAN": 2.08, "HISS": 2.05, "r²SCAN": 1.83}, "longest_move_of_an_atom_Å": {"HSE06": 0.22, "DD-r²SCAN": 0.23, "HISS": 0.22, "r²SCAN": 0.21}, "part_of_each_relaxation_energy_from_ions_beyond_the_cell_eV": 0.29, "states": [{"charge": -2, "net_spin_μB": 1, "structure_in_HSE06": "One Al lies on a 7-fold site of Hf, with 6 O at 1.90 to 2.10 Å. One Ti lies on a 7-fold site of Hf, with 6 O at 1.98 to 2.19 Å. Those two atoms are 3.61 Å apart.", "relaxation_energy_eV": {"HSE06": 1.03, "DD-r²SCAN": 1.09, "HISS": 1.17, "r²SCAN": 0.79}, "phonon_energy_meV": {"HSE06": 42, "DD-r²SCAN": 42, "HISS": 45, "r²SCAN": 38}, "Huang_Rhys_factor": {"HSE06": 21.0, "DD-r²SCAN": 22.0, "HISS": 23.0, "r²SCAN": 17.0}}, {"charge": -3, "net_spin_μB": 2, "structure_in_HSE06": "One Al lies on a 7-fold site of Hf, with 6 O at 1.90 to 2.08 Å. One Ti lies on a 7-fold site of Hf, with 7 O at 2.15 to 2.65 Å. Those two atoms are 3.48 Å apart.", "relaxation_is_a_rough_one_from_an_extended_curve_in": "r²SCAN", "relaxation_energy_eV": {"HSE06": 0.89, "DD-r²SCAN": 0.99, "HISS": 1.12, "r²SCAN": 0.64}, "phonon_energy_meV": {"HSE06": 37, "DD-r²SCAN": 38, "HISS": 40, "r²SCAN": 32}, "Huang_Rhys_factor": {"HSE06": 20.0, "DD-r²SCAN": 22.0, "HISS": 24.0, "r²SCAN": 15.0}}], "electron_capture": {"reaction": "Al_Hf–Ti_Hf(-2) + e⁻ → Al_Hf–Ti_Hf(-3)", "centre": "repulsive", "energy_released_eV": {"HSE06": 0.4, "DD-r²SCAN": 0.83, "HISS": 0.72, "r²SCAN": 0.13}, "barrier_on_the_curves_eV": {"HSE06": 0.08, "DD-r²SCAN": 0.01, "HISS": 0.04}, "Marcus's_barrier_eV": {"HSE06": 0.08, "DD-r²SCAN": 0.01, "HISS": 0.04, "r²SCAN": 0.12}, "absorbed_light_that_frees_the_carrier_eV": {"HSE06": 1.43, "DD-r²SCAN": 1.91, "HISS": 1.89, "r²SCAN": 0.92}, "no_cross_section": "No usable electron–phonon coupling was obtained."}, "hole_capture": {"reaction": "Al_Hf–Ti_Hf(-3) + h⁺ → Al_Hf–Ti_Hf(-2)", "centre": "attractive", "energy_released_eV": {"HSE06": 5.22, "DD-r²SCAN": 5.5, "HISS": 5.78, "r²SCAN": 4.34}, "barrier_rests_on_an_extended_curve_in": "HSE06, DD-r²SCAN, HISS and r²SCAN", "barrier_on_the_curves_eV": {"HSE06": "over 2.5", "DD-r²SCAN": "over 2.5", "HISS": "over 2.5", "r²SCAN": "over 2.5"}, "Marcus's_barrier_eV": {"HSE06": "over 2.5", "DD-r²SCAN": "over 2.5", "HISS": "over 2.5", "r²SCAN": "over 2.5"}, "emitted_light_eV": {"HSE06": 4.19, "DD-r²SCAN": 4.42, "HISS": 4.6, "r²SCAN": 3.55}, "its_width_at_0_K_eV": {"HSE06": 0.53, "DD-r²SCAN": 0.54, "HISS": 0.56, "r²SCAN": 0.49}, "doubts_on_the_cross_section": "In HSE06 the capture releases over three times its relaxation energy, where one vibration gives far too little, and other routes usually take over. An attractive centre often captures much faster through its hydrogen-like states.", "direct_multiphonon_cross_section_at_300_K_cm²": {"HSE06": "under 1e-24", "DD-r²SCAN": "under 1e-24", "HISS": "under 1e-24", "r²SCAN": "under 1e-24"}, "in_HSE06": {"coupling_eV_per_u½Å": 0.02, "coupling_taken_at": "Al_Hf–Ti_Hf(-2)", "Sommerfeld_factor_at_300_K": 27.0}}, "agreement_between_methods": {"the_level_lies": {"in the gap's upper half": "HSE06, DD-r²SCAN, HISS and r²SCAN"}, "the_lower_barrier_on_the_curves_is": {"the electron's": "HSE06, DD-r²SCAN, HISS and r²SCAN"}, "the_electron's_capture_is": {"not inverted": "HSE06, DD-r²SCAN, HISS and r²SCAN"}, "the_hole's_capture_is": {"inverted": "HSE06, DD-r²SCAN, HISS and r²SCAN"}, "range_of_λ_among_the_hybrids_as_percent_of_its_mean": 18}, "atoms_in_HSE06": {"orbital_that_takes_the_carrier": "By Löwdin's projections at x = 0.5 and one k-point, which can make like atoms differ, it has 83% on Ti1 (mostly d), and 1% on the half of the atoms that is furthest from the defect.", "bonds_and_near_distances_that_change_most_Å_from_-2_to_-3": ["O1–Ti1 2.864 → 2.646", "O4–Ti1 1.979 → 2.162", "O7–Ti1 2.067 → 2.233", "O7–Hf1 2.308 → 2.154", "O10–Ti1 2.127 → 2.241", "O8–Ti1 2.069 → 2.152"], "columns": "atom | place at x = 0, in Å from the defect's middle | move to x = 1, in Å | moments at x = 0 and 1, in μB | Bader charges likewise", "nearest_atoms": ["Al1 | -1.29 1.26 0.00 | 0.02 -0.01 0.02 | 0.00 0.01 | 2.59 2.58", "Ti1 | 1.29 -1.26 0.00 | -0.09 0.07 -0.05 | 0.87 1.60 | 2.10 1.66", "O1 | -0.77 0.12 -1.42 | 0.07 -0.06 0.03 | 0.00 0.01 | -1.44 -1.45", "O2 | -0.94 2.15 1.65 | 0.00 0.04 0.00 | 0.00 0.00 | -1.46 -1.45", "O3 | -2.34 2.68 -0.81 | 0.01 -0.01 0.01 | 0.00 0.00 | -1.47 -1.47", "O4 | 1.72 -2.22 1.68 | 0.01 0.00 0.10 | 0.00 0.02 | -1.35 -1.36", "O5 | 0.25 2.21 -0.80 | 0.02 -0.01 0.01 | 0.00 0.00 | -1.44 -1.44", "O6 | -2.77 0.22 0.96 | -0.04 0.01 0.02 | 0.00 0.00 | -1.45 -1.45", "O7 | 2.12 0.08 -1.34 | 0.16 0.14 -0.06 | 0.00 0.03 | -1.40 -1.42", "O8 | 0.25 -2.82 -0.88 | -0.05 -0.08 -0.03 | 0.02 0.03 | -1.38 -1.38", "O9 | -0.18 -0.17 1.07 | -0.09 0.05 0.05 | 0.02 0.03 | -1.42 -1.44", "O10 | 2.91 -2.30 -0.91 | 0.02 -0.01 -0.04 | 0.02 0.03 | -1.36 -1.37", "O11 | 2.46 0.16 1.19 | -0.02 0.07 0.02 | 0.02 0.03 | -1.37 -1.39", "Hf1 | 3.77 1.13 -0.12 | 0.00 -0.01 -0.02 | 0.00 0.01 | 2.77 2.77"]}, "curves_in_HSE06": {"columns": "x | Q in u½Å | the cell's energy in eV above its own minimum, of Al_Hf–Ti_Hf(-2) | of Al_Hf–Ti_Hf(-3). Brackets mark a point that the curve leaves out, as one charge's electrons are changing their state there or before it, and a dash one that wasn't obtained.", "points": ["-1.60 | -3.19 | 2.601 | –", "-1.20 | -2.40 | 1.416 | –", "-0.81 | -1.62 | 0.618 | –", "-0.42 | -0.83 | 0.155 | (0.841)", "0.00 | 0.00 | 0.000 | 0.608", "0.25 | 0.50 | 0.051 | 0.352", "0.50 | 1.00 | 0.198 | 0.160", "0.75 | 1.50 | 0.430 | 0.040", "1.00 | 2.00 | 0.741 | 0.000", "1.47 | 2.93 | (1.477) | 0.144", "1.95 | 3.89 | – | 0.603", "2.44 | 4.87 | – | 1.403", "2.95 | 5.90 | – | 2.605"]}, "host_crystal": {"primitive_cell_Å": ["0.0000 5.0511 0.0000", "-0.0077 0.0000 5.0781", "5.2654 0.0000 -0.0080"], "supercell_matrix": [[-2, 1, -1], [1, -2, -1], [-1, -2, 1]], "nearest_image_Å": 12.5, "means_over_directions_in_r²SCAN": {"optical_permittivity": 4.88, "static_permittivity": 23.6, "mean_longitudinal_optical_phonon_meV": 83}, "masses_of_one_band_and_valley_in_HSE06": {"electron": {"density_of_states": 1.8, "harmonic_mean": 1.8}, "hole": {"density_of_states": 2.5, "harmonic_mean": 1.7}}}, "notes_on_the_results": {"notes_with_values_in_HSE06_unless_they_name_another_method": ["In the search for starts this pair at -3 lay above its separated parts at every Fermi level, so there it isn't bound, and would last only while they can't move."]}, "run_times": ["HSE06 relaxation and search for lower electronic states in our DFT code, 3 runs (144 atoms): 36 to 47 s each on one H100.", "HSE06 in our DFT code: both charges' relaxations, the points of both curves, and the searches for lower electronic states (144 atoms): 355 s on one H100.", "HSE06 relaxation of the perfect supercell, and band edges in the primitive cell, in our DFT code (144 atoms): 24 s on one H200.", "HSE06 electron–phonon couplings with the band edges in our DFT code (144 atoms): 118 s on one H100.", "DD-r²SCAN in our DFT code: both charges' relaxations, the points of both curves, and the searches for lower electronic states (144 atoms): 432 s on one H100.", "DD-r²SCAN relaxation of the perfect supercell, and band edges in the primitive cell, in our DFT code (144 atoms): 24 s on one H200.", "HISS in our DFT code: both charges' relaxations, the points of both curves, and the searches for lower electronic states (144 atoms): 420 s on one H100.", "HISS relaxation of the perfect supercell, and band edges in the primitive cell, in our DFT code (144 atoms): 34 s on one H200.", "r²SCAN in our DFT code: both charges' relaxations, the points of both curves, and the searches for lower electronic states (144 atoms): 1,356 s on 32 vCPUs (Intel Xeon 6975P-C).", "r²SCAN relaxation of the perfect supercell, and band edges in the primitive cell, in our DFT code (144 atoms): 17 s on 32 vCPUs (AMD EPYC)."]}